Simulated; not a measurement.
{"property": "binding energies and charge levels of a defect pair", "host": "monoclinic ZrO₂", "formula": "ZrO2", "space_group": "P2_1/c", "defect": "Ga on a site of Zr next to Y on a site of Zr", "symbol": "Ga_Zr–Y_Zr", "method": "The defects' values and the gaps are calculated by DFT, and not measured. The main ones are the hybrid HSE06's, with PBE0's and r²SCAN's beside them where those were obtained. The program is the DFT code, a plane-wave PAW code, at 420 eV, with one mean-value k-point in each supercell. In every functional the cell is held at r²SCAN's lattice, and the host's sites and the distances between them are r²SCAN's. At each charge r²SCAN relaxed many starts in the small cell (sites, bonds made or broken, spins and random moves), and the best of those in the main cell. HSE06 then relaxed the best few at the charges that might be stable, with further starts where a carrier might settle on one atom. PBE0, whose gap is wider, relaxed HSE06's lowest states again. Charged cells have Kumagai and Oba's correction (Phys. Rev. B 89, 195205), by our own code, with the static permittivity. Band edges are the perfect crystal's in the same functional, a hybrid's from a coarse mesh plus r²SCAN's change to a fine one, and they aren't shifted to the measured gap. As a check of the size, r²SCAN's lowest structures were relaxed again in the large cell. There is no spin–orbit coupling, dispersion term or vibrational energy. Each run's spin is collinear and fixed. Open shells with no net spin were tried only on dangling bonds in a covalent crystal, or where some moments had turned over by themselves. Holes on separate anions were mostly tried only with parallel spins, so their net spin is undecided.", "known_error": "Against 60 measured levels of pairs, most of them in Si and none a deep one in an oxide, this method's HSE06 missed by 0.09 eV on average and by at most 0.42, so close levels or spins may be in the wrong order, and 14 of the 60 came out metastable or at or beyond a band's edge. Against 18 measured binding energies HSE06 missed by 0.21 eV on average and by at most 0.74, nearly always binding too strongly. Other functionals' values weren't checked against measurements. Levels in wide-gap oxides and nitrides are probably less sure, since they move with the share of exact exchange. The large cell moved about 95% of r²SCAN's levels and bindings by 0.09 eV or less, though it tends to move a layered host's further. Searching 61 defects again, with three times the random moves, found a lower state in HSE06 for 5 of them, by 0.2 to 0.5 eV, and at 7 of 183 stable charges.", "definitions": "The two parts are nearest neighbours of their kinds of site, and an interstitial lies beside its partner or on an atom beside it. A binding energy is the separate parts' energy less the pair's, so it's positive where they attract. At a fixed charge the parts share it in the cheapest way that their counted states allow, which may leave a hole (h⁺) or an electron (e⁻) to the crystal. At a given Fermi level each has its own stable charge, and electrons come and go at that level. A neutral defect is the lowest of its neutral state and its charged ones with their carriers given to the crystal, at the band's edge or self-trapped. Each charge has the lowest sites, shape and spin that were found for it, so a level may join states on unlike sites. Levels are thermodynamic. Stable charges, structures and unlabelled values are HSE06's. A level at or just beyond an edge is of a localised state, and may lie inside the real gap, above all where HSE06's is too narrow. Another functional's values are for the same charges, from its own valence band, and may lie outside its own gap. They're left out where no such state was obtained in it, or its lowest isn't counted. A state isn't counted if a carrier has over 30% of its weight spread on the far half of the atoms, so shallow, hydrogen-like levels are missing, and such a donor or acceptor shows as charged across the gap. Nor is one in which the host breaks down at an extreme charge, by joining its anions with more holes than the parts bring or by further atoms leaving their sites, though most that have a milder charge's shape do count, as do most pairs with v_O at +2. Such states weren't searched in full. A state's energy is its cell's less the perfect cell's, with its electrons exchanged at the valence band's top and no reservoir for its atoms. Its nearest atoms are in Å from its middle. An atom's moment is the spin in its share of the cell, which can be a neighbour's dangling bond's. A small v is a vacancy.", "notes_with_values_in_HSE06_unless_they_name_another_method": ["Some of these results are doubtful; see the notes after them."], "band_gap_eV": {"HSE06": 5.21, "PBE0": 5.97, "r2SCAN": 4.16}, "binding_energies": {"at_fixed_charge": [{"reaction": "Ga_Zr(+1) + Y_Zr(-1) → Ga_Zr–Y_Zr(0)", "doubt": "Undecided, since in HSE06 it would move by -0.9 eV with the rearranged states that aren't counted.", "binding_eV": {"HSE06": 1.66, "PBE0": 1.66}}, {"reaction": "Ga_Zr(-1) + Y_Zr(-1) → Ga_Zr–Y_Zr(-2)", "binding_eV": {"HSE06": 0.03, "PBE0": 0.03, "r2SCAN": 0.04, "r2SCAN_in_the_large_cell": 0.01}}], "by_fermi_level_in_HSE06": [{"fermi_level": "the host's own trapped hole's", "reaction": "Ga_Zr(+2) + Y_Zr(+1) + 3 e⁻ → Ga_Zr–Y_Zr(0)", "doubt": "Undecided, since in HSE06 it would move by -1.2 eV with the rearranged states that aren't counted.", "binding_eV": {"HSE06": 1.14}}, {"fermi_level": "mid-gap", "reaction": "Ga_Zr(-1) + Y_Zr(-1) → Ga_Zr–Y_Zr(-2)", "binding_eV": {"HSE06": 0.03}}, {"fermi_level": "the conduction band's bottom", "reaction": "Ga_Zr(-1) + Y_Zr(-1) → Ga_Zr–Y_Zr(-2)", "binding_eV": {"HSE06": 0.03}}], "between_neutral_defects_in_HSE06": {"binding_eV": {"HSE06": 1.66}, "with_their_carriers_in_the_crystal": []}, "further_apart_in_r2SCAN": {"charge": -2, "about": "Some pairings beyond nearest neighbours, on the nearest pair's kinds of site, each relaxed once at its spin, with no search. A negative energy means that it's bound more strongly.", "pairings": [{"sites_apart_Å": 4.56, "energy_above_the_nearest_pair_eV": {"r2SCAN": 0.16}}]}}, "stable_charges_in_HSE06": [0, -2], "charge_transition_levels": [{"transition": "(0/-2)", "above_valence_band_eV": {"HSE06": 1.45, "PBE0": 1.83, "r2SCAN": 0.64, "r2SCAN_in_the_large_cell": 0.66}, "below_conduction_band_in_HSE06_eV": 3.76}], "levels_of_metastable_charges_between": [{"transition": "(0/-1)", "above_valence_band_eV": {"HSE06": 1.76, "r2SCAN": 0.75}, "below_conduction_band_in_HSE06_eV": 3.45}, {"transition": "(-1/-2)", "above_valence_band_eV": {"HSE06": 1.13, "r2SCAN": 0.53}, "below_conduction_band_in_HSE06_eV": 4.08}], "parts_alone": {"Ga_Zr": {"stable_charges_in_HSE06": [2, 1, 0, -1], "charge_transition_levels": [{"transition": "(+2/+1)", "above_valence_band_eV": {"HSE06": 0.26, "PBE0": 0.63}, "below_conduction_band_in_HSE06_eV": 4.95}, {"transition": "(+1/0)", "above_valence_band_eV": {"HSE06": 0.48, "PBE0": 0.86}, "below_conduction_band_in_HSE06_eV": 4.73}, {"transition": "(0/-1)", "above_valence_band_eV": {"HSE06": 0.78, "PBE0": 1.17, "r2SCAN": 0.15, "r2SCAN_in_the_large_cell": 0.14}, "below_conduction_band_in_HSE06_eV": 4.42}]}, "Y_Zr": {"stable_charges_in_HSE06": [1, 0, -1], "charge_transition_levels": [{"transition": "(+1/0)", "above_valence_band_eV": {"HSE06": 0.31, "PBE0": 0.68}, "below_conduction_band_in_HSE06_eV": 4.9}, {"transition": "(0/-1)", "above_valence_band_eV": {"HSE06": 0.48, "PBE0": 0.86}, "below_conduction_band_in_HSE06_eV": 4.73}]}}, "states": [{"method": "HSE06", "charge": 0, "stable_for_fermi_levels_eV": [0.0, 1.45], "net_spin_μB": 0, "structure": "One O lies between the sites, with 1 O at 1.45 Å, 1 Ga at 1.95 Å and 2 Zr at 2.21 to 2.84 Å. One Ga lies 0.47 Å from a 7-fold site of Zr, with 5 O at 1.86 to 2.04 Å. One Y lies on a 7-fold site of Zr, with 6 O at 2.15 to 2.32 Å. A 3-fold site of O is empty, 1.15 Å from the O, 2.43 Å from the Ga and 2.12 Å from the Y.", "energy_eV": {"HSE06": 747.19}, "of_which_Kumagai_Oba_correction_eV": 0, "nearest_atoms": ["O 0.96 0.06 0.48", "Ga 1.03 1.62 -0.69", "Y -1.89 -1.39 -0.06", "O 2.19 0.03 1.26", "O -0.69 2.33 -0.73", "O 2.17 2.79 -1.69", "O 0.31 0.53 -2.19", "O 1.80 2.64 0.91", "O -0.57 -2.91 -0.81", "Zr 0.65 -1.05 2.37", "O -2.56 0.17 -1.49", "O -3.44 -2.56 1.01", "O -1.01 -2.05 1.89", "O -3.00 -2.48 -1.72", "O -2.97 0.23 1.22", "O 2.78 0.07 -1.50", "O 1.75 -2.54 0.98", "O -0.55 0.52 2.90", "Zr 3.31 -1.42 -0.10"], "next_state_found": {"method": "HSE06", "higher_by_eV": {"HSE06": 0.54}, "net_spin_μB": 0, "structure": "One O lies between the sites, with 1 O at 1.44 Å, 1 Ga at 1.89 Å and 1 Zr at 2.13 Å. One Ga lies 0.48 Å from a 7-fold site of Zr, with 5 O at 1.89 to 1.98 Å. One Y lies on a 7-fold site of Zr, with 7 O at 2.20 to 2.41 Å. A 3-fold site of O is empty, 1.26 Å from the O, 2.46 Å from the Ga and 3.65 Å from the Y."}}, {"method": "HSE06", "charge": -1, "stable_for_fermi_levels_eV": null, "net_spin_μB": 1, "structure": "One Ga lies 0.32 Å from a 7-fold site of Zr, with 6 O at 1.91 to 2.22 Å. One Y lies on a 7-fold site of Zr, with 7 O at 2.16 to 2.52 Å. Those two atoms are 3.98 Å apart. Its largest moments, in μB, are 0.52 on O and 0.46 on O.", "energy_eV": {"HSE06": 748.951}, "of_which_Kumagai_Oba_correction_eV": 0.172}, {"method": "HSE06", "charge": -2, "stable_for_fermi_levels_eV": [1.45, 5.21], "net_spin_μB": 0, "structure": "One Ga lies on a 7-fold site of Zr, with 6 O at 1.91 to 2.21 Å. One Y lies on a 7-fold site of Zr, with 7 O at 2.18 to 2.41 Å. Those two atoms are 3.80 Å apart.", "energy_eV": {"HSE06": 750.081}, "of_which_Kumagai_Oba_correction_eV": 0.501, "nearest_atoms": ["Ga 1.35 1.31 -0.27", "Y -1.35 -1.31 0.27", "O 0.51 -0.15 0.64", "O -0.26 2.35 -0.48", "O 0.66 0.54 -2.04", "O 2.14 2.53 1.20", "O 2.98 0.15 -1.06", "O -0.21 -3.00 -0.50", "O 2.55 2.79 -1.38", "O -0.61 -2.10 2.23", "O -2.20 0.17 -1.20", "O -3.05 -2.55 1.32", "O -2.62 0.23 1.54", "O -2.61 -2.49 -1.42", "O 2.84 -0.04 1.74"], "next_state_found": {"method": "HSE06", "higher_by_eV": {"HSE06": 0.06}, "net_spin_μB": 0, "structure": "One Y lies on a 7-fold site of Zr, with 7 O at 2.17 to 2.47 Å. One Ga lies on a 7-fold site of Zr, with 6 O at 1.93 to 2.32 Å. Those two atoms are 4.02 Å apart."}}, {"method": "HSE06", "charge": -3, "stable_for_fermi_levels_eV": null, "net_spin_μB": 1, "structure": "One Ga lies 0.33 Å from a 7-fold site of Zr, with 3 O at 1.87 to 2.02 Å. One Y lies on a 7-fold site of Zr, with 7 O at 2.14 to 2.39 Å. Those two atoms are 3.81 Å apart. Its largest moments, in μB, are 0.50 on Ga.", "energy_eV": {"HSE06": 755.661}, "of_which_Kumagai_Oba_correction_eV": 0.955}, {"method": "HSE06", "charge": -4, "stable_for_fermi_levels_eV": null, "net_spin_μB": 0, "structure": "One Ga lies on a 7-fold site of Zr, with 7 O at 2.10 to 2.67 Å. One Y lies on a 7-fold site of Zr, with 7 O at 2.18 to 2.40 Å. Those two atoms are 3.46 Å apart.", "energy_eV": {"HSE06": 760.978}, "of_which_Kumagai_Oba_correction_eV": 1.611}], "search": {"charges_tried": [-4, -3, -2, -1, 0, 1, 2], "r2SCAN_relaxations_in_the_small_cell": 473, "r2SCAN_relaxations_in_the_main_cell": 56, "HSE06_relaxations": 39}, "host_crystal": {"lattice": "relaxed in r²SCAN", "primitive_cell_Å": ["5.1540 0.0000 -0.0098", "0.0000 5.2256 0.0000", "-0.8618 0.0000 5.2606"], "atoms_Å": ["Zr 0.9036 0.2201 1.5249", "Zr 3.3885 5.0055 3.7259", "Zr 3.8195 2.8328 1.0956", "Zr 0.4727 2.3927 4.1552", "O -0.1904 3.8812 2.7459", "O 4.4826 1.3444 2.5049", "O 4.0516 1.2684 5.1352", "O 0.2405 3.9572 0.1156", "O 1.6574 0.8734 3.4432", "O 2.6348 4.3522 1.8076", "O 2.2039 3.4861 4.4379", "O 2.0883 1.7394 0.8129"], "static_permittivity_in_r2SCAN_xx_yy_zz": [22.5, 21.0, 16.8], "supercells": {"small": {"atoms": 72, "nearest_image_Å": 9.6}, "main": {"atoms": 144, "nearest_image_Å": 12.5, "matrix": [[-1, -2, -1], [1, -2, 1], [-2, 1, 1]], "k_point": [0.23, -0.23, 0.208]}, "large": {"atoms": 288, "nearest_image_Å": 16}}}, "notes_on_the_results": {"notes_with_values_in_HSE06_unless_they_name_another_method": ["Ga_Zr–Y_Zr(0) has more of the host's atoms off their sites than at -2, so its further carriers may be held by the rearranged host as much as by the defect.", "Ga_Zr–Y_Zr(+1) has a state in which atoms of the host have joined or left their sites to take the further holes, which isn't counted. It would lie under the less positive charges for a Fermi level below 0.61 eV.", "Ga_Zr–Y_Zr(+2) has a state in which atoms of the host have joined or left their sites to take the further holes, which isn't counted. It would lie under the less positive charges for a Fermi level below 0.84 eV.", "Ga_Zr(+1) has a state in which atoms of the host have joined or left their sites to take the further holes, which isn't counted. It would lie under the less positive charges for a Fermi level below 1.09 eV. The state that is given lies 0.91 eV above it.", "Ga_Zr(+2) has a state in which atoms of the host have joined or left their sites to take the further holes, which isn't counted. It would lie under the less positive charges for a Fermi level below 0.99 eV. The state that is given lies 1.46 eV above it.", "Y_Zr(+1) has a state in which atoms of the host have joined or left their sites to take the further holes, which isn't counted. It would lie under the less positive charges for a Fermi level below 0.91 eV. The state that is given lies 1.03 eV above it.", "Y_Zr(+2) has a state in which atoms of the host have joined or left their sites to take the further holes, which isn't counted. It would lie under the less positive charges for a Fermi level below 0.67 eV.", "In HSE06 the host traps a hole by itself, 0.17 eV from the band's edge, so a further one that a defect holds no more than 0.05 eV deeper isn't counted."]}, "run_times": ["search of many r²SCAN relaxations, four at a time, in the small cell, 9 runs (72 atoms): 729 to 2,715 s each on 16 vCPUs (AMD EPYC, Intel Xeon).", "r²SCAN relaxation, in the main cell, 58 runs: 39 to 586 s each on 8 vCPUs (AMD EPYC, Intel Xeon).", "HSE06 band edges, in the primitive cell (12 atoms): 15 s on 32 vCPUs (AMD EPYC).", "r²SCAN band edges, in the primitive cell, 2 runs (12 atoms): 4 to 33 s each on 32 vCPUs (AMD EPYC).", "HSE06 relaxation, in the main cell, 40 runs: 6 to 29 s each on one H100.", "r²SCAN relaxation, in the large cell, 4 runs: 4 to 22 s each on one H100.", "PBE0 relaxation, in the main cell, 4 runs: 5 to 19 s each on one H100.", "PBE0 band edges, in the primitive cell (12 atoms): 13 s on 32 vCPUs (AMD EPYC)."]}